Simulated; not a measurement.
{"formula": "C11H13NO2", "space_group": "C2", "property": "electric field gradients and quadrupole couplings", "method": {"name": "r²SCAN+rVV10", "program": "dft", "known_error": "In our tests on 74 crystals, 83 quadrupole couplings of various elements lay typically 10% from the measured ones, and within 25% four times in five, though small ones can be far off."}, "notes": ["The gradients are for atoms at rest. Vzz is the tensor's principal value of largest size. A coupling is the size of eQVzz/h, for the isotope's tabulated quadrupole moment Q (Stone, IAEA, INDC(NDS)-0833, 2021). A site's number counts its element's sites in the structure's order.", "Our tests had no ²H, and no ¹⁴N in a molecule. Where water or a CH₃, NH₃ or NH₄ group turns, a measured coupling is an average, and can be far smaller.", "The remaining notes are on the crystal's structure and ground state.", "In a crystal of molecules, the gap in r²SCAN+rVV10 was typically 35 to 45% narrower than by G₀W₀ in our tests."], "caution": "Some of these results are doubtful; see the notes after them.", "structure": {"cell": {"a": 14.744, "b": 5.972, "c": 11.757, "beta": 120}, "sites": [["C", "4c", 0.0076, 0, 0.2247], ["C", "4c", 0.0224, 0.8335, 0.3297], ["C", "4c", 0.0371, 0.6488, 0.7014], ["C", "4c", 0.1013, 0.9805, 0.896], ["C", "4c", 0.1074, 0.8784, 0.4642], ["C", "4c", 0.1233, 0.5924, 0.8362], ["C", "4c", 0.1228, 0.739, 0.9422], ["C", "4c", 0.1225, 0.0886, 0.5234], ["C", "4c", 0.1793, 0.7121, 0.5389], ["C", "4c", 0.2033, 0.1217, 0.651], ["C", "4c", 0.2305, 0.4438, 0.2828], ["H", "4c", 0.0248, 0.5343, 0.6227], ["H", "4c", 0.0171, 0.1717, 0.2627], ["H", "4c", 0.0624, 0.682, 0.9638], ["H", "4c", 0.0702, 0.2252, 0.4691], ["H", "4c", 0.0862, 0.0677, 0.0468], ["H", "4c", 0.1183, 0.4163, 0.8577], ["H", "4c", 0.1474, 0.0533, 0.2475], ["H", "4c", 0.1576, 0.0295, 0.8652], ["H", "4c", 0.1658, 0.4613, 0.1829], ["H", "4c", 0.1747, 0.5482, 0.4961], ["H", "4c", 0.199, 0.6109, 0.8401], ["H", "4c", 0.1983, 0.7288, 0.0329], ["H", "4c", 0.2163, 0.2831, 0.6989], ["O", "4c", 0.0847, 0.9613, 0.1874], ["O", "4c", 0.1137, 0.1344, 0.9941], ["N", "4c", 0.2423, 0.2429, 0.3386]], "relaxed_in": "r²SCAN+rVV10", "starting_structure": "a measured one from the Crystallography Open Database"}, "values": {"sites": {"C1": {"Vzz_1e21_V_per_m2": 3.38, "asymmetry": 0.28}, "C2": {"Vzz_1e21_V_per_m2": 1.87, "asymmetry": 0.92}, "C3": {"Vzz_1e21_V_per_m2": 2.84, "asymmetry": 0.46}, "C4": {"Vzz_1e21_V_per_m2": 3.19, "asymmetry": 0.12}, "C5": {"Vzz_1e21_V_per_m2": 2.9, "asymmetry": 0.14}, "C6": {"Vzz_1e21_V_per_m2": 0.81, "asymmetry": 0.72}, "C7": {"Vzz_1e21_V_per_m2": -0.55, "asymmetry": 0.47}, "C8": {"Vzz_1e21_V_per_m2": 3.34, "asymmetry": 0.17}, "C9": {"Vzz_1e21_V_per_m2": 2.7, "asymmetry": 0.6}, "C10": {"Vzz_1e21_V_per_m2": 3.04, "asymmetry": 0.08}, "C11": {"Vzz_1e21_V_per_m2": 3.05, "asymmetry": 0.71}, "H1": {"Vzz_1e21_V_per_m2": 2.87, "asymmetry": 0.05, "isotope": "2H", "quadrupole_coupling_size_MHz": 0.198, "highest_NQR_line_MHz": 0.151}, "H2": {"Vzz_1e21_V_per_m2": 2.61, "asymmetry": 0.04, "isotope": "2H", "quadrupole_coupling_size_MHz": 0.18, "highest_NQR_line_MHz": 0.137}, "H3": {"Vzz_1e21_V_per_m2": 2.73, "asymmetry": 0.01, "isotope": "2H", "quadrupole_coupling_size_MHz": 0.189, "highest_NQR_line_MHz": 0.142}, "H4": {"Vzz_1e21_V_per_m2": 2.88, "asymmetry": 0.05, "isotope": "2H", "quadrupole_coupling_size_MHz": 0.199, "highest_NQR_line_MHz": 0.152}, "H5": {"Vzz_1e21_V_per_m2": 3.42, "asymmetry": 0.16, "isotope": "2H", "quadrupole_coupling_size_MHz": 0.237, "highest_NQR_line_MHz": 0.187}, "H6": {"Vzz_1e21_V_per_m2": 2.73, "asymmetry": 0.03, "isotope": "2H", "quadrupole_coupling_size_MHz": 0.189, "highest_NQR_line_MHz": 0.143}, "H7": {"Vzz_1e21_V_per_m2": 2.58, "asymmetry": 0.19, "isotope": "2H", "quadrupole_coupling_size_MHz": 0.179, "highest_NQR_line_MHz": 0.142}, "H8": {"Vzz_1e21_V_per_m2": 2.62, "asymmetry": 0.06, "isotope": "2H", "quadrupole_coupling_size_MHz": 0.181, "highest_NQR_line_MHz": 0.139}, "H9": {"Vzz_1e21_V_per_m2": 2.77, "asymmetry": 0.08, "isotope": "2H", "quadrupole_coupling_size_MHz": 0.192, "highest_NQR_line_MHz": 0.148}, "H10": {"Vzz_1e21_V_per_m2": 2.8, "asymmetry": 0.07, "isotope": "2H", "quadrupole_coupling_size_MHz": 0.193, "highest_NQR_line_MHz": 0.148}, "H11": {"Vzz_1e21_V_per_m2": 2.62, "asymmetry": 0.02, "isotope": "2H", "quadrupole_coupling_size_MHz": 0.181, "highest_NQR_line_MHz": 0.137}, "H12": {"Vzz_1e21_V_per_m2": 2.81, "asymmetry": 0.02, "isotope": "2H", "quadrupole_coupling_size_MHz": 0.194, "highest_NQR_line_MHz": 0.146}, "H13": {"Vzz_1e21_V_per_m2": 2.86, "asymmetry": 0.06, "isotope": "2H", "quadrupole_coupling_size_MHz": 0.198, "highest_NQR_line_MHz": 0.151}, "O1": {"Vzz_1e21_V_per_m2": 15.3, "asymmetry": 0.99, "isotope": "17O", "quadrupole_coupling_size_MHz": 9.49, "highest_NQR_line_MHz": 2.52}, "O2": {"Vzz_1e21_V_per_m2": -16.2, "asymmetry": 0.99, "isotope": "17O", "quadrupole_coupling_size_MHz": 10.0, "highest_NQR_line_MHz": 2.66}, "N": {"Vzz_1e21_V_per_m2": -8.65, "asymmetry": 0.28, "Vzz_axis": "at 59° to its shortest bond (to C)", "isotope": "14N", "quadrupole_coupling_size_MHz": 4.28, "highest_NQR_line_MHz": 3.51}}}, "ground_state": {"method": "r²SCAN+rVV10", "program": "dft", "energy_above_hull_meV_per_atom": 185, "magnetic_order": "none"}, "notes_on_the_results": {"notes": ["By Löwdin's projections, N's p orbital along the axis of Vzz holds 1.56 electrons, and the two across it 1.17 each on average. These counts move charge from anions to cations, so they compare only between sites with like neighbours, and to about 0.03 electron. In our tests such counts followed large changes of a gradient, but not always those of about 10%.", "Where the asymmetry is near 1, Vzz's sign and axis say little.", "The remaining notes are on the crystal's structure and ground state.", "Its volume ends 8% smaller than in the measured structure from which it began. The calculation leaves out thermal and zero-point expansion."]}, "run_times": {"this_property": ["r²SCAN+rVV10 single point with electric field gradients (54 atoms, 100 k-points): 27 s on 16 vCPUs (AMD EPYC).", "r²SCAN+rVV10 single point (54 atoms, 100 k-points): 38 s on 16 vCPUs (AMD EPYC).", "Together these used 17 vCPU-minutes."]}}